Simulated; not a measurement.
{"property": "core-level binding energies and their shifts (XPS)", "surface": "Mo(110), with half a layer of O in threefold hollows (2×1)", "species": "SiH4 (silane), adsorbed whole. 1 of its H is bonded to 1 Mo of the surface.", "structure_from": "r²SCAN+rVV10 in our DFT code relaxed it, after a search with a learned potential. It's the lowest structure found in which the adsorbate stays whole, but the search also met a lower product of a reaction. In that functional it lies at -0.43 eV from the clean slab and the free adsorbate.", "series": ["Core levels after adsorption of the hydrides of Si, P, S and Cl on Mo(110), with half a layer of O in threefold hollows (2×1), changing the element", "Core levels after adsorption of the chlorosilanes on Mo(110), with half a layer of O in threefold hollows (2×1), changing the number of Cl", "Core levels after adsorption of the compounds SiX4 on Mo(110), with half a layer of O in threefold hollows (2×1), changing the ligands", "Core levels after adsorption of the compounds MH4 on Mo(110), with half a layer of O in threefold hollows (2×1), changing the central atom M", "Core levels after adsorption of SiH4 on metals with adsorbed O, changing the metal, with its usual cover of O", "Core levels after adsorption of SiH4 on the metals, nitrides and oxides that meet in selective deposition, changing the surface"], "slab": "The slab was cut from the bulk crystal, with 4 atomic layers. The lowest 2 are held at the bulk's places. Here its cell has 64 Mo, 8 O, Si and 4 H in all, on 1.12 nm², which makes 0.89 of the added species per nm². The pattern of O is borrowed from W(110).", "definition": "A binding energy is the energy that takes one electron out of that atom's core shell, with the other electrons relaxed and the nuclei held, as in the main line of an X-ray photoelectron spectrum (XPS). It counts from the Fermi level. For a shift from a gas, the clean face's work function is added. A shift is this line less the other, so that a positive one is a higher binding energy. Its initial-state part is the change in the depth of the shell's Kohn–Sham level without a hole, and its final-state part is the rest, which is negative where the hole is better screened. Satellites, multiplets and vibrations are left out.", "method": "Plane-wave PAW DFT in VASP 6.6.1, in r²SCAN, RPBE and PBEsol, all on that one structure, with a cutoff of 450 eV, real-space projectors, Gaussian smearing of 0.15 eV, a Γ-centred 3×3 mesh, and the Coulomb kernel cut off across the vacuum. The PAW files are Mo_sv, O, Si_GW and H. Each energy is the difference of two self-consistent total energies, with and without the hole (ΔSCF). The hole is spherical and has no spin, and the rest of the core is frozen. The runs have no spin. The electron goes to the Fermi level. Our own classical correction, for a charge and its mirror image with the calculated dipole, takes out the repulsion of the hole's periodic images. Charges are Bader's, from critic2, and count the hole's own. They're only a rough guide to a shift, since a hole makes its atom's basin swell, and the border between two atoms of one element moves easily. So a species' gain of Bader electrons overstates what the hole draws from the slab, most of all where its atom is bonded to the surface. A bond here is a distance within about 0.4 Å of the sum of two covalent radii.", "scale": "The calculation gives only differences, so each functional is made to match one measured line of each element, which no shift depends on: Si 2p3/2 at 107.1 eV in SiH4 gas (our estimate from the 107.3 eV that Ozaki et al., 2016 give for Si 2p, which we take for the doublet's centre); Mo 3d5/2 at 227.9 eV from the Fermi level in molybdenum (as given by the X-Ray Data Booklet).", "known_errors": "Our lab check was on faces of metals, clean and with atoms or small molecules. r²SCAN missed 19 measured shifts of the substrate's own top atoms by 0.07 eV on average, or 20% of their mean size (RPBE by 0.06 eV and PBEsol by 0.06 eV), and by 0.1 at most, and had the right sign in 15 of the 15 of 0.2 eV or more. It missed 34 binding energies by 0.20 eV on average, or 0.05% (RPBE by 0.26 eV and PBEsol by 0.27 eV), and by 0.7 at most. In a change of those from one species or surface to another it missed by 0.29 eV, or 23% of the changes' mean size. That met our own marks. It had no case like this one, with such a species on this sort of substrate, so these values' errors may be larger. On the molecules by which we chose the PAW files, r²SCAN's shifts differed on average from those of all-electron PySCF, whose whole core relaxes, by 0.18 eV for Si (7%; 6 molecules; 0.11 eV in the final-state part alone) and 0.17 eV for Mo (3%; 4 molecules; 0.04 eV in the final-state part alone). In tests on Al, Cu or Ru, a line moved by 0.02 eV on average and 0.07 at most with the holes twice as far apart, at the same coverage (6 holes, in PBEsol); by 0.01 eV on average and 0.02 at most with a finer k-mesh (6 holes, in PBEsol); by 0.04 eV on average and 0.14 at most with a cutoff of 600 eV and exact projectors (6 holes, in r²SCAN). At the top of a tall species the holes' distance moved one by 0.11 eV. No thicker slab of a metal was tested. No shift of a surface species from a free molecule was checked against measurements, and such a one also has the error of the face's vacuum level. The lines are for this coverage, and include the field of the species in the other cells. In three PBEsol tests outside metals, a quarter of the coverage moved a line by 0.14 to 0.37 eV, or 14 to 27% of the species' change to the vacuum level. A line also depends on its structure: bonds 0.02 Å shorter moved one molecule's Hf 4f by 0.22 eV.", "substrate": {"about": "Its own lines are of a hole in a supercell of 64 atoms of the bulk crystal, at the slab's calculated lattice. The scales' crystals have lattices of their own, so even a pure metal's line can differ a little from the one that sets its scale.", "binding_energy_eV": {"Mo 3d5/2": {"r²SCAN": 227.9, "RPBE": 227.9, "PBEsol": 227.9}}, "clean_face's_work_function_eV": {"r²SCAN": 5.09, "RPBE": 4.9, "PBEsol": 5.16}, "work_function_with_the_species_in_r²SCAN_eV": 4.65}, "lines": [{"line": "Si 2p3/2", "atom": "Si1", "which_is": "Si in SiH4, bonded to 4 H", "atoms_like_it_with_itself": 1, "bond_lengths_ang": {"H": [1.47, 1.48, 1.48, 1.55]}, "height_over_the_clean_face's_outermost_heavy_atom_ang": 2.1, "binding_energy_eV": {"r²SCAN": 100.44, "RPBE": 100.45, "PBEsol": 100.33}, "shifts": [{"from": "free SiH4's Si bonded to 4 H", "eV": {"r²SCAN": -1.57, "RPBE": -1.75, "PBEsol": -1.61}, "initial-state_part_in_r²SCAN_eV": 1.34, "final-state_part_in_r²SCAN_eV": -2.91}], "in_r²SCAN": {"bader_charge_without_and_with_the_hole_e": [2.56, 1.42], "species'_gain_of_bader_electrons_with_the_hole": 0.55, "correction_for_the_hole's_images_already_included_eV": -0.05}}, {"line": "Mo 3d5/2", "atom": "Mo2", "which_is": "surface Mo bonded to H, O and 10 Mo", "atoms_like_it_with_itself": 1, "bond_lengths_ang": {"H": [1.98], "O": [2.09], "Mo": "2.61 to 3.22"}, "height_over_the_clean_face's_outermost_heavy_atom_ang": -1.1, "binding_energy_eV": {"r²SCAN": 228.04, "RPBE": 228.0, "PBEsol": 228.0}, "shifts": [{"from": "the substrate's own line", "eV": {"r²SCAN": 0.15, "RPBE": 0.11, "PBEsol": 0.11}, "initial-state_part_in_r²SCAN_eV": 0.29, "final-state_part_in_r²SCAN_eV": -0.14}], "in_r²SCAN": {"bader_charge_without_and_with_the_hole_e": [0.42, -0.02], "correction_for_the_hole's_images_already_included_eV": 0.0}}], "agreement_of_the_functionals": {"shifts_whose_sign_they_agree_on": 2, "shifts_whose_sign_they_disagree_on": 0, "their_mean_span": "0.11 eV, or 13% of the shifts' mean size"}, "clean_face's_top_atoms'_binding_energies_in_r²SCAN_eV": ["Mo bonded to 2 O and 10 Mo, 1.1 Å deep: 228.29", "Mo bonded to O and 10 Mo, 1.2 Å deep: 228.05", "Mo bonded to 14 Mo, 3.4 Å deep: 228.01"], "structure": {"about": "In Å, with z along the outward normal. The atoms with lines are numbered, and the rest of the species and the slab's nearest atoms follow.", "cell_ang": [[10.891, 0.0, 0.0], [-3.63, 10.268, 0.0], [0.0, 0.0, 21.0]], "atoms": ["Si1 0.00 0.00 0.00", "Mo2 0.30 0.00 -3.18", "H 0.27 1.42 0.32", "H -1.13 -0.54 0.79", "H 1.19 -0.87 0.07", "H -0.62 -0.01 -1.42", "O 1.81 0.89 -2.05", "Mo -2.30 -0.08 -3.22", "Mo 1.22 -2.53 -3.26", "O 2.65 -1.70 -2.07", "Mo -0.49 -1.31 -5.46", "Mo 1.34 1.25 -5.41", "Mo -0.59 2.62 -3.29", "O -2.80 -1.71 -2.08", "Mo 3.17 -0.07 -3.20", "Mo -1.39 1.25 -5.46", "Mo -1.38 -2.65 -3.20", "Mo 2.26 2.49 -3.21", "O 0.83 3.43 -2.09", "Mo 2.23 -1.31 -5.40", "O -3.71 0.86 -2.08"]}, "run_times": ["the ground state of a slab in VASP, in PBEsol and then RPBE and then r²SCAN (77 atoms): 2,501 s on 16 vCPUs (Intel Xeon).", "a core hole of a slab in VASP, in PBEsol and then RPBE and then r²SCAN, 2 runs (77 atoms): 2,957 to 3,825 s each on 16 vCPUs (AMD EPYC, Intel Xeon)."]}